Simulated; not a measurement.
{"formula": "Ti2I3Cl3", "space_group": "Pm", "property": "band gap", "method": {"name": "HSE06, without phonons or spin–orbit coupling, but for the values that name the coupling", "program": "dft", "known_error": "In our tests on 44 magnetic insulators of 3d metals, HSE06 missed the measured gap, mostly an edge of absorption, by 0.7 eV on average, and was usually too wide."}, "notes": ["Whether the gap is direct is judged in the zone of the magnetic cell, which is twice as large as the crystal's primitive cell and folds its bands.", "HSE06 can hold up moments and open a false gap in a compound that is really a metal, as many with one d electron or a mixed valence are.", "That is with the moments along c, and is only an estimate, since a magnet's band edges may be other states in the two methods.", "The remaining notes are on the crystal's structure and ground state.", "r²SCAN+U+rVV10 can choose the wrong magnetic order, or give one to a crystal that really has none.", "A U can give moments to a compound with one d electron that really has none, as it does the metal SrVO₃, and VO₂, whose ions really pair."], "structure": {"cell": {"a": 6.487, "b": 6.234, "c": 7.03, "beta": 116.78}, "sites": [["Ti", "2c", 0, 0.2539, 0], ["I", "1a", 0.0392, 0, 0.6892], ["I", "1a", 0.3436, 0, 0.3127], ["I", "1b", 0.6522, 0.5, 0.6827], ["Cl", "1a", 0.7221, 0, 0.0134], ["Cl", "1b", 0.2891, 0.5, -0.0004], ["Cl", "1b", 0.9685, 0.5, 0.2583]], "relaxed_in": "r²SCAN+U+rVV10 (U = 1.4 eV on Ti)", "starting_structure": "a calculated one from the Open Quantum Materials Database"}, "values": {"band_gap_eV": 2.28, "gap_type": "indirect", "least_direct_gap_eV": 2.33, "band_gap_with_spin_orbit_eV": 2.26, "sizes_of_the_largest_moments_within_atomic_spheres_μB": {"Ti": 0.76}}, "ground_state": {"method": "r²SCAN+U+rVV10", "program": "dft", "energy_above_hull_meV_per_atom": 36, "band_gap_eV": 1.52, "band_gap_with_spin_orbit_eV": 1.5, "magnetic_order": "antiferromagnetic"}, "notes_on_the_results": {"notes": ["The gap with spin–orbit coupling is HSE06's, less the 0.02 eV that the coupling takes from the gap in r²SCAN+U+rVV10 on this structure."]}, "run_times": {"this_property": ["HSE06 single point with band energies (16 atoms, 18 k-points, bands at 6 k-points, spin-polarised): 58 s on 16 vCPUs (Intel Xeon)."]}}